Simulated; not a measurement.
{"material": "amorphous Lu₂O₃ on InSb", "family": "amorphous insulators on silicon, germanium and other cubic channels", "design": {"channel": "InSb", "host": "Lu", "guest": null, "share": 0.4, "nitrogen": 0}, "what": "one periodic stack of amorphous Lu₂O₃ and InSb(001), with two interfaces", "formula": "In48Lu70O117Sb40", "method": "A stack is periodic, with two abrupt interfaces on InSb(001), and has no native oxide, interlayer, hydrogen or fixed charge. Both of the channel's faces end in In. The insulator has just enough extra anions to take the electrons of the faces' cut bonds. The insulator was melted and quenched between the faces by the learned potential PET-MAD, with every mass set to 25 u, under restraints that keep the channel whole, its back bonds free of anions, the anions apart and the film unpolarised. Then r²SCAN relaxed it for up to about eight steps at one k-point, with the channel's inner planes held, and lined up the two sides by the potentials at their atoms. The insulator's edges are medians over 6 cells of the glass alone, which PET-MAD quenched and r²SCAN relaxed. They are from PBE0 with 1/ε∞ of exact exchange, in one snapshot of PET-MAD's zero-point and 300 K vibrations. The channel's edges are HSE06's at r²SCAN's lattice, with the valence edge raised as spin–orbit coupling raises r²SCAN's. The code is our DFT code, but for the channel's lattice and spin–orbit shift and the glass's ε∞, which are VASP's.", "check_against_measurements": {"summary": "This method failed its check, against internal photoemission from one group on 12 channels and photoemission from seven groups on silicon. Between channels, a change in the insulator's conduction edge over the channel's valence edge was 0.68 eV off (root mean square), where 0.5 was allowed and predicting no change gives 0.70. A change of insulator was 0.69 eV off for electrons, against 0.64, and 0.87 for holes, against 0.92. Without silica, both were about twice as far off as predicting no change. Against internal photoemission, the conduction edges of insulators other than silica lay 0.5 eV too low on silicon, on average, and 0.5 eV too high on germanium. Barriers for holes were 0.7 eV too high on average, and Al₂O₃'s and HfO₂'s on silicon 0.9 to 2.3 eV too high. Nine of the alloy channels weren't compared, SiGe among them. The channel's gap, which the barrier for electrons subtracts, is unchecked, as are the density, the permittivity and the bonds.", "properties": {}}, "caveats": ["The potential feels no long-range field, and it sets where the ions near the interface end up, and so the interface's dipole. Melting eight pairs again in r²SCAN moved their mean barriers by up to 0.7 eV, and the standard errors leave that out.", "A stack has a gap if r²SCAN gives it over 0.3 eV at its one k-point. The others are averaged in, and the mean is unsound if they are the majority.", "By our own rule, a cell is partly crystallised if its cations' strongest Bragg peak is over half a perfect crystal's. Glassy ones have 0.15 to 0.4 of it, and some lie between.", "The hybrid's gaps of these glasses can miss those of real films by about 2 eV either way. Silica's is 9.9 eV against a measured 8.9 (Afanas'ev and Stesmans, 2000)."], "caution": "Some of these results are doubtful; see the notes after them.", "this_stack": {"electron_barrier_ev": 3.327, "hole_barrier_ev": 2.15, "r2scan_gap_at_one_k_point_ev": 0.811}, "mean_of_all_stacks": {"electron_barrier_ev": 2.969, "hole_barrier_ev": 2.509, "percent_with_a_gap": 100.0}, "partly_crystallised": false, "strongest_bragg_peak_of_the_cations": 0.291, "mean_atom_of_the_channel_faces": {"bonds_to_insulator_anions": 2.25, "bonds_to_insulator_cations": 0.375, "bonds_along_the_face": 0.0, "share_with_under_four_bonds": 0.0}, "largest_force_left_ev_angstrom": 0.062, "quench_ps": 13.8, "structure_from_learned_potential": {"lattice_angstrom": [[13.113, 0.0, 0.0], [0.0, 13.113, 0.0], [0.0, 0.0, 34.396]], "sites_fractional": [["In", 0.0109, 0.0196, 0.4771], ["In", 0.2336, 0.2371, 0.4746], ["In", 0.0208, 0.5321, 0.4691], ["In", 0.2181, 0.7519, 0.4828], ["In", 0.4903, 0.9868, 0.4577], ["In", 0.6921, 0.1935, 0.474], ["In", 0.4815, 0.4758, 0.4695], ["In", 0.7709, 0.8122, 0.4862], ["Sb", 0.1228, 0.3769, 0.4289], ["Sb", 0.3666, 0.1328, 0.4246], ["Sb", 0.1198, 0.8815, 0.4289], ["Sb", 0.3516, 0.6225, 0.4342], ["Sb", 0.6272, 0.3648, 0.4292], ["Sb", 0.8644, 0.123, 0.4312], ["Sb", 0.6328, 0.8551, 0.4234], ["Sb", 0.8619, 0.6397, 0.431], ["In", 0.9936, 0.2479, 0.3823], ["In", 0.2458, 0.9984, 0.3803], ["In", 0.9978, 0.7483, 0.3819], ["In", 0.2458, 0.499, 0.3801], ["In", 0.501, 0.2514, 0.3794], ["In", 0.7525, 0.0004, 0.3798], ["In", 0.4855, 0.7317, 0.3815], ["In", 0.7531, 0.5022, 0.3818], ["Sb", 0.125, 0.125, 0.3336], ["Sb", 0.375, 0.375, 0.3336], ["Sb", 0.125, 0.625, 0.3336], ["Sb", 0.375, 0.875, 0.3336], ["Sb", 0.625, 0.125, 0.3336], ["Sb", 0.875, 0.375, 0.3336], ["Sb", 0.625, 0.625, 0.3336], ["Sb", 0.875, 0.875, 0.3336], ["In", 0.0, 0.0, 0.2859], ["In", 0.25, 0.25, 0.2859], ["In", 0.0, 0.5, 0.2859], ["In", 0.25, 0.75, 0.2859], ["In", 0.5, 0.0, 0.2859], ["In", 0.75, 0.25, 0.2859], ["In", 0.5, 0.5, 0.2859], ["In", 0.75, 0.75, 0.2859], ["Sb", 0.125, 0.375, 0.2383], ["Sb", 0.375, 0.125, 0.2383], ["Sb", 0.125, 0.875, 0.2383], ["Sb", 0.375, 0.625, 0.2383], ["Sb", 0.625, 0.375, 0.2383], ["Sb", 0.875, 0.125, 0.2383], ["Sb", 0.625, 0.875, 0.2383], ["Sb", 0.875, 0.625, 0.2383], ["In", 0.0, 0.25, 0.1906], ["In", 0.25, 0.0, 0.1906], ["In", 0.0, 0.75, 0.1906], ["In", 0.25, 0.5, 0.1906], ["In", 0.5, 0.25, 0.1906], ["In", 0.75, 0.0, 0.1906], ["In", 0.5, 0.75, 0.1906], ["In", 0.75, 0.5, 0.1906], ["Sb", 0.125, 0.125, 0.143], ["Sb", 0.375, 0.375, 0.143], ["Sb", 0.125, 0.625, 0.143], ["Sb", 0.375, 0.875, 0.143], ["Sb", 0.625, 0.125, 0.143], ["Sb", 0.875, 0.375, 0.143], ["Sb", 0.625, 0.625, 0.143], ["Sb", 0.875, 0.875, 0.143], ["In", 0.9891, 0.0078, 0.0983], ["In", 0.2524, 0.2518, 0.0968], ["In", 0.9859, 0.5117, 0.0936], ["In", 0.2454, 0.7521, 0.0942], ["In", 0.4909, 0.0087, 0.0952], ["In", 0.7379, 0.2638, 0.0968], ["In", 0.4839, 0.512, 0.0955], ["In", 0.7548, 0.7468, 0.0944], ["Sb", 0.1283, 0.3841, 0.0542], ["Sb", 0.385, 0.1467, 0.0466], ["Sb", 0.1095, 0.8818, 0.0517], ["Sb", 0.3571, 0.6287, 0.0401], ["Sb", 0.5978, 0.3756, 0.0508], ["Sb", 0.865, 0.1322, 0.0535], ["Sb", 0.6216, 0.8786, 0.0519], ["Sb", 0.8804, 0.6446, 0.04], ["In", 0.0128, 0.2405, 0.0135], ["In", 0.2175, 0.0444, 0.018], ["In", 0.038, 0.8195, 0.9793], ["In", 0.209, 0.5109, 0.9945], ["In", 0.5184, 0.2477, 0.9858], ["In", 0.7295, 0.0218, 0.0074], ["In", 0.5091, 0.7522, 0.0026], ["In", 0.702, 0.5369, 0.0176], ["O", 0.7056, 0.1063, 0.8671], ["O", 0.7654, 0.054, 0.5806], ["O", 0.7133, 0.6502, 0.6915], ["O", 0.4229, 0.8222, 0.6853], ["O", 0.1578, 0.7365, 0.9556], ["Lu", 0.6279, 0.0233, 0.5472], ["O", 0.9769, 0.0592, 0.5332], ["O", 0.9465, 0.3379, 0.8914], ["O", 0.8873, 0.5326, 0.92], ["O", 0.3373, 0.5923, 0.7433], ["Lu", 0.5556, 0.705, 0.6819], ["O", 0.6529, 0.6067, 0.8946], ["O", 0.0958, 0.0722, 0.7947], ["Lu", 0.5666, 0.3052, 0.5622], ["Lu", 0.1586, 0.7108, 0.8316], ["Lu", 0.0027, 0.4287, 0.5736], ["Lu", 0.4826, 0.5288, 0.7548], ["O", 0.4525, 0.4038, 0.5239], ["Lu", 0.3734, 0.7567, 0.7471], ["Lu", 0.1697, 0.8005, 0.5989], ["O", 0.0724, 0.5367, 0.9659], ["O", 0.1477, 0.277, 0.8281], ["Lu", 0.7165, 0.4337, 0.6138], ["Lu", 0.7146, 0.2687, 0.8576], ["O", 0.7567, 0.5708, 0.7694], ["Lu", 0.7421, 0.8742, 0.6608], ["Lu", 0.3847, 0.6782, 0.6084], ["O", 0.2383, 0.4308, 0.9414], ["Lu", 0.0013, 0.2331, 0.8498], ["Lu", 0.5352, 0.7605, 0.5073], ["Lu", 0.5919, 0.8791, 0.8113], ["O", 0.4869, 0.0021, 0.5771], ["Lu", 0.4872, 0.9262, 0.6354], ["O", 0.0862, 0.6665, 0.4917], ["O", 0.8917, 0.7415, 0.7626], ["O", 0.3092, 0.8666, 0.8946], ["Lu", 0.8464, 0.2807, 0.6929], ["O", 0.6871, 0.2089, 0.5337], ["Lu", 0.1078, 0.3113, 0.7166], ["O", 0.0674, 0.8145, 0.7941], ["O", 0.1749, 0.4095, 0.7629], ["O", 0.2331, 0.6455, 0.8865], ["Lu", 0.7211, 0.0277, 0.7304], ["O", 0.5653, 0.4539, 0.7083], ["Lu", 0.139, 0.4432, 0.8239], ["O", 0.7242, 0.27, 0.9185], ["Lu", 0.5686, 0.7517, 0.9107], ["Lu", 0.4077, 0.038, 0.7788], ["O", 0.484, 0.1391, 0.74], ["O", 0.3655, 0.5513, 0.5721], ["O", 0.6566, 0.4446, 0.5447], ["O", 0.4621, 0.6014, 0.6534], ["Lu", 0.1879, 0.5147, 0.6303], ["Lu", 0.1724, 0.9298, 0.7706], ["O", 0.256, 0.0452, 0.557], ["O", 0.9581, 0.2573, 0.7444], ["O", 0.1831, 0.1878, 0.6104], ["Lu", 0.7989, 0.0462, 0.8225], ["Lu", 0.6701, 0.1128, 0.9271], ["Lu", 0.0728, 0.4057, 0.9312], ["Lu", 0.2096, 0.1158, 0.8401], ["O", 0.9598, 0.3326, 0.97], ["Lu", 0.9727, 0.49, 0.68], ["O", 0.2959, 0.0066, 0.7311], ["Lu", 0.5684, 0.2794, 0.7272], ["O", 0.7738, 0.0012, 0.9498], ["O", 0.9968, 0.5486, 0.6229], ["Lu", 0.0228, 0.7806, 0.7276], ["O", 0.4637, 0.2763, 0.6802], ["O", 0.552, 0.4364, 0.6066], ["O", 0.6705, 0.0063, 0.7894], ["O", 0.25, 0.9848, 0.9636], ["Lu", 0.1194, 0.0501, 0.934], ["Lu", 0.8256, 0.2305, 0.5736], ["O", 0.6928, 0.7509, 0.8085], ["O", 0.7137, 0.4808, 0.9598], ["Lu", 0.8566, 0.8897, 0.9173], ["O", 0.8722, 0.6264, 0.833], ["O", 0.5514, 0.5251, 0.8115], ["O", 0.9755, 0.4258, 0.8096], ["Lu", 0.2764, 0.9056, 0.6814], ["O", 0.7898, 0.6905, 0.5274], ["Lu", 0.7193, 0.1208, 0.642], ["O", 0.5491, 0.6039, 0.4965], ["O", 0.7244, 0.7912, 0.9206], ["Lu", 0.3221, 0.5042, 0.896], ["O", 0.4558, 0.827, 0.9521], ["Lu", 0.348, 0.9202, 0.5501], ["O", 0.9047, 0.865, 0.5117], ["Lu", 0.3056, 0.7399, 0.9297], ["O", 0.4811, 0.0042, 0.8351], ["O", 0.7626, 0.5979, 0.5958], ["Lu", 0.0555, 0.6473, 0.9178], ["Lu", 0.963, 0.715, 0.5266], ["O", 0.1378, 0.4657, 0.6883], ["Lu", 0.9119, 0.6994, 0.6243], ["O", 0.1097, 0.1368, 0.9862], ["O", 0.0403, 0.1246, 0.688], ["O", 0.6806, 0.2663, 0.6075], ["O", 0.9526, 0.5323, 0.5271], ["Lu", 0.7798, 0.6452, 0.9394], ["O", 0.1426, 0.896, 0.6469], ["Lu", 0.7308, 0.7284, 0.7486], ["O", 0.3468, 0.8444, 0.6058], ["O", 0.2267, 0.6704, 0.6256], ["O", 0.5165, 0.8056, 0.8596], ["O", 0.0297, 0.7427, 0.8685], ["Lu", 0.5184, 0.5369, 0.554], ["Lu", 0.1202, 0.1497, 0.5496], ["O", 0.5986, 0.0681, 0.4894], ["O", 0.4309, 0.6231, 0.9256], ["O", 0.422, 0.2559, 0.5828], ["Lu", 0.3298, 0.1331, 0.5997], ["O", 0.3516, 0.1778, 0.8145], ["O", 0.9234, 0.7427, 0.9459], ["Lu", 0.998, 0.0928, 0.7475], ["Lu", 0.9225, 0.7874, 0.825], ["O", 0.8587, 0.2082, 0.6357], ["Lu", 0.8533, 0.3437, 0.7815], ["Lu", 0.8301, 0.3773, 0.9395], ["Lu", 0.3137, 0.3849, 0.5674], ["Lu", 0.0287, 0.1925, 0.632], ["O", 0.9957, 0.2607, 0.572], ["O", 0.0277, 0.6165, 0.7203], ["O", 0.8952, 0.4562, 0.7339], ["Lu", 0.7255, 0.4936, 0.7164], ["O", 0.3663, 0.041, 0.6518], ["O", 0.0784, 0.1244, 0.8825], ["O", 0.8132, 0.8245, 0.6045], ["O", 0.2909, 0.7639, 0.8034], ["O", 0.6243, 0.9948, 0.6545], ["Lu", 0.4756, 0.3985, 0.8342], ["O", 0.3073, 0.4317, 0.8381], ["O", 0.0001, 0.3318, 0.6686], ["Lu", 0.3803, 0.9829, 0.9289], ["O", 0.0061, 0.9414, 0.9424], ["O", 0.5342, 0.6824, 0.7426], ["Lu", 0.898, 0.9604, 0.5703], ["O", 0.3127, 0.4175, 0.6316], ["O", 0.2756, 0.9808, 0.8142], ["O", 0.0771, 0.5019, 0.8801], ["O", 0.4302, 0.8796, 0.4986], ["O", 0.9921, 0.0356, 0.6105], ["O", 0.6937, 0.8664, 0.7194], ["O", 0.2324, 0.2707, 0.5322], ["Lu", 0.9983, 0.9664, 0.6663], ["O", 0.6159, 0.6468, 0.978], ["O", 0.6561, 0.8589, 0.5324], ["O", 0.7674, 0.4225, 0.8391], ["O", 0.852, 0.2125, 0.8233], ["Lu", 0.562, 0.5177, 0.9318], ["O", 0.1587, 0.4457, 0.5773], ["O", 0.4697, 0.4326, 0.895], ["Lu", 0.4573, 0.4287, 0.6553], ["Lu", 0.9338, 0.5776, 0.7733], ["O", 0.2146, 0.8011, 0.7261], ["O", 0.8379, 0.3977, 0.5743], ["O", 0.8587, 0.9174, 0.8549], ["Lu", 0.686, 0.743, 0.5812], ["O", 0.4454, 0.3653, 0.7706], ["O", 0.6057, 0.798, 0.6324], ["O", 0.1091, 0.5912, 0.7952], ["O", 0.2314, 0.8064, 0.539], ["O", 0.0466, 0.9429, 0.7269], ["O", 0.8536, 0.0472, 0.7629], ["O", 0.7255, 0.3394, 0.7438], ["O", 0.8262, 0.0067, 0.6746], ["O", 0.3093, 0.0923, 0.8908], ["O", 0.9339, 0.7992, 0.6724], ["Lu", 0.1807, 0.5588, 0.7382], ["Lu", 0.3662, 0.1536, 0.6985], ["Lu", 0.9104, 0.4868, 0.8614], ["O", 0.5238, 0.7047, 0.565], ["O", 0.5571, 0.2645, 0.8462], ["Lu", 0.6957, 0.5911, 0.8278], ["Lu", 0.3729, 0.8662, 0.8385], ["O", 0.5124, 0.0799, 0.9198], ["O", 0.2484, 0.2354, 0.7278], ["O", 0.0129, 0.7593, 0.5819], ["O", 0.7034, 0.179, 0.6999], ["Lu", 0.4593, 0.139, 0.8643], ["O", 0.8011, 0.4268, 0.6666], ["Lu", 0.7883, 0.5285, 0.5374], ["O", 0.6392, 0.1427, 0.9895], ["O", 0.4565, 0.8764, 0.778], ["O", 0.1243, 0.1293, 0.4861], ["Lu", 0.2969, 0.304, 0.781]]}, "structure_after_r2scan": {"lattice_angstrom": [[13.113, 0.0, 0.0], [0.0, 13.113, 0.0], [0.0, 0.0, 34.396]], "sites_fractional": [["In", 0.0031, 0.0117, 0.4796], ["In", 0.2301, 0.2223, 0.4729], ["In", 0.0288, 0.5318, 0.4708], ["In", 0.2346, 0.7456, 0.4826], ["In", 0.5042, 0.9798, 0.4546], ["In", 0.7009, 0.1888, 0.4719], ["In", 0.5365, 0.4675, 0.4803], ["In", 0.7866, 0.8016, 0.4871], ["Sb", 0.1284, 0.3758, 0.4291], ["Sb", 0.3708, 0.1228, 0.4246], ["Sb", 0.1239, 0.8771, 0.4315], ["Sb", 0.3761, 0.6137, 0.4387], ["Sb", 0.6333, 0.3553, 0.4245], ["Sb", 0.8714, 0.1193, 0.4293], ["Sb", 0.6464, 0.8479, 0.4219], ["Sb", 0.87, 0.6353, 0.4308], ["In", 0.9967, 0.2508, 0.3825], ["In", 0.2428, 0.9941, 0.3807], ["In", 0.0021, 0.7516, 0.3826], ["In", 0.2544, 0.5054, 0.3829], ["In", 0.4956, 0.2474, 0.3786], ["In", 0.7526, 0.0, 0.3795], ["In", 0.4867, 0.733, 0.3827], ["In", 0.7548, 0.5032, 0.3817], ["Sb", 0.125, 0.125, 0.3336], ["Sb", 0.375, 0.375, 0.3336], ["Sb", 0.125, 0.625, 0.3336], ["Sb", 0.375, 0.875, 0.3336], ["Sb", 0.625, 0.125, 0.3336], ["Sb", 0.875, 0.375, 0.3336], ["Sb", 0.625, 0.625, 0.3336], ["Sb", 0.875, 0.875, 0.3336], ["In", 0.0, 0.0, 0.2859], ["In", 0.25, 0.25, 0.2859], ["In", 0.0, 0.5, 0.2859], ["In", 0.25, 0.75, 0.2859], ["In", 0.5, 0.0, 0.2859], ["In", 0.75, 0.25, 0.2859], ["In", 0.5, 0.5, 0.2859], ["In", 0.75, 0.75, 0.2859], ["Sb", 0.125, 0.375, 0.2383], ["Sb", 0.375, 0.125, 0.2383], ["Sb", 0.125, 0.875, 0.2383], ["Sb", 0.375, 0.625, 0.2383], ["Sb", 0.625, 0.375, 0.2383], ["Sb", 0.875, 0.125, 0.2383], ["Sb", 0.625, 0.875, 0.2383], ["Sb", 0.875, 0.625, 0.2383], ["In", 0.0, 0.25, 0.1906], ["In", 0.25, 0.0, 0.1906], ["In", 0.0, 0.75, 0.1906], ["In", 0.25, 0.5, 0.1906], ["In", 0.5, 0.25, 0.1906], ["In", 0.75, 0.0, 0.1906], ["In", 0.5, 0.75, 0.1906], ["In", 0.75, 0.5, 0.1906], ["Sb", 0.125, 0.125, 0.143], ["Sb", 0.375, 0.375, 0.143], ["Sb", 0.125, 0.625, 0.143], ["Sb", 0.375, 0.875, 0.143], ["Sb", 0.625, 0.125, 0.143], ["Sb", 0.875, 0.375, 0.143], ["Sb", 0.625, 0.625, 0.143], ["Sb", 0.875, 0.875, 0.143], ["In", 0.9941, 0.0039, 0.0984], ["In", 0.2508, 0.2559, 0.0975], ["In", 0.992, 0.5064, 0.0935], ["In", 0.2519, 0.7467, 0.094], ["In", 0.5056, 0.9957, 0.0964], ["In", 0.7408, 0.2597, 0.0939], ["In", 0.4932, 0.5006, 0.0928], ["In", 0.7609, 0.7404, 0.0954], ["Sb", 0.1399, 0.3886, 0.0516], ["Sb", 0.3891, 0.1352, 0.0508], ["Sb", 0.1129, 0.8736, 0.0516], ["Sb", 0.3713, 0.6284, 0.0398], ["Sb", 0.602, 0.3664, 0.0418], ["Sb", 0.8835, 0.1367, 0.0522], ["Sb", 0.6367, 0.8742, 0.0503], ["Sb", 0.8896, 0.6427, 0.0413], ["In", 0.0371, 0.2369, 0.0109], ["In", 0.2281, 0.0308, 0.0188], ["In", 0.0684, 0.8277, 0.9747], ["In", 0.2342, 0.5104, 0.9918], ["In", 0.5255, 0.1869, 0.9901], ["In", 0.7594, 0.0107, 0.0082], ["In", 0.5234, 0.7481, 0.0012], ["In", 0.7152, 0.5353, 0.016], ["O", 0.737, 0.1099, 0.8698], ["O", 0.7812, 0.0469, 0.5824], ["O", 0.7365, 0.66, 0.6899], ["O", 0.4405, 0.8218, 0.683], ["O", 0.182, 0.7333, 0.9538], ["Lu", 0.6484, 0.021, 0.5452], ["O", 0.9597, 0.0766, 0.5328], ["O", 0.9698, 0.3438, 0.8889], ["O", 0.9169, 0.5424, 0.9181], ["O", 0.3638, 0.6063, 0.7442], ["Lu", 0.5764, 0.7045, 0.6808], ["O", 0.6803, 0.6119, 0.8935], ["O", 0.1209, 0.0845, 0.7977], ["Lu", 0.5776, 0.2947, 0.5599], ["Lu", 0.1836, 0.7179, 0.8302], ["Lu", 0.0067, 0.4379, 0.5751], ["Lu", 0.5079, 0.5378, 0.7548], ["O", 0.4502, 0.4175, 0.5278], ["Lu", 0.401, 0.7692, 0.7474], ["Lu", 0.1924, 0.8189, 0.5981], ["O", 0.099, 0.5299, 0.9627], ["O", 0.1787, 0.2884, 0.8253], ["Lu", 0.7323, 0.4182, 0.6138], ["Lu", 0.7453, 0.2741, 0.8582], ["O", 0.7811, 0.5768, 0.7677], ["Lu", 0.7581, 0.881, 0.6605], ["Lu", 0.4007, 0.6936, 0.6124], ["O", 0.2707, 0.4308, 0.9393], ["Lu", 0.0295, 0.2437, 0.8457], ["Lu", 0.5451, 0.7591, 0.5086], ["Lu", 0.6221, 0.8876, 0.8144], ["O", 0.509, 0.9968, 0.5746], ["Lu", 0.5065, 0.9321, 0.6344], ["O", 0.0983, 0.6646, 0.4925], ["O", 0.9166, 0.7489, 0.7619], ["O", 0.3302, 0.8745, 0.8955], ["Lu", 0.8717, 0.2882, 0.6922], ["O", 0.701, 0.1937, 0.5317], ["Lu", 0.1354, 0.3241, 0.7146], ["O", 0.091, 0.8251, 0.7942], ["O", 0.2059, 0.4221, 0.7595], ["O", 0.2652, 0.6517, 0.8828], ["Lu", 0.7505, 0.0353, 0.7308], ["O", 0.5877, 0.4611, 0.7074], ["Lu", 0.1679, 0.4541, 0.821], ["O", 0.7546, 0.2762, 0.9199], ["Lu", 0.5945, 0.7547, 0.9111], ["Lu", 0.4401, 0.048, 0.7815], ["O", 0.5092, 0.1505, 0.7423], ["O", 0.3745, 0.5535, 0.5834], ["O", 0.6501, 0.4205, 0.5265], ["O", 0.4818, 0.5999, 0.6529], ["Lu", 0.2321, 0.519, 0.6254], ["Lu", 0.2032, 0.9375, 0.7732], ["O", 0.2638, 0.0399, 0.5578], ["O", 0.9871, 0.2692, 0.7439], ["O", 0.1978, 0.1982, 0.6071], ["Lu", 0.8279, 0.0523, 0.8225], ["Lu", 0.7044, 0.1228, 0.9289], ["Lu", 0.1067, 0.4002, 0.9273], ["Lu", 0.2369, 0.1302, 0.8409], ["O", 0.9919, 0.3294, 0.9667], ["Lu", 0.0006, 0.5038, 0.6774], ["O", 0.3294, 0.0107, 0.7334], ["Lu", 0.5949, 0.2878, 0.7275], ["O", 0.8029, 0.0049, 0.9502], ["O", 0.9844, 0.5649, 0.6199], ["Lu", 0.0518, 0.7947, 0.729], ["O", 0.4919, 0.2784, 0.68], ["O", 0.5667, 0.4183, 0.6044], ["O", 0.6974, 0.016, 0.7904], ["O", 0.2772, 0.9786, 0.9654], ["Lu", 0.1562, 0.0575, 0.9306], ["Lu", 0.8458, 0.219, 0.5697], ["O", 0.7185, 0.7576, 0.8086], ["O", 0.744, 0.488, 0.9584], ["Lu", 0.8832, 0.8937, 0.9161], ["O", 0.8966, 0.6302, 0.8305], ["O", 0.5773, 0.5322, 0.8114], ["O", 0.0041, 0.4318, 0.8075], ["Lu", 0.2956, 0.9125, 0.6826], ["O", 0.8126, 0.69, 0.5317], ["Lu", 0.7375, 0.1252, 0.642], ["O", 0.5941, 0.6064, 0.5027], ["O", 0.7501, 0.7961, 0.9212], ["Lu", 0.3505, 0.5094, 0.8939], ["O", 0.4804, 0.832, 0.9515], ["Lu", 0.3675, 0.9242, 0.548], ["O", 0.922, 0.8671, 0.5104], ["Lu", 0.3292, 0.7423, 0.9278], ["O", 0.5072, 0.0167, 0.8418], ["O", 0.7033, 0.5723, 0.5842], ["Lu", 0.0742, 0.6459, 0.9169], ["Lu", 0.9791, 0.7136, 0.5302], ["O", 0.1667, 0.4807, 0.6839], ["Lu", 0.9499, 0.7259, 0.6286], ["O", 0.1369, 0.1339, 0.9851], ["O", 0.0589, 0.14, 0.6872], ["O", 0.6948, 0.2571, 0.6036], ["O", 0.9574, 0.5337, 0.5266], ["Lu", 0.8067, 0.6494, 0.9393], ["O", 0.1642, 0.9105, 0.6471], ["Lu", 0.7539, 0.7366, 0.7481], ["O", 0.361, 0.858, 0.6055], ["O", 0.2388, 0.6848, 0.6252], ["O", 0.5415, 0.8166, 0.8617], ["O", 0.054, 0.7416, 0.8672], ["Lu", 0.5315, 0.5379, 0.5624], ["Lu", 0.1233, 0.1462, 0.5506], ["O", 0.6102, 0.0613, 0.4864], ["O", 0.4583, 0.627, 0.9244], ["O", 0.4294, 0.2418, 0.5749], ["Lu", 0.3376, 0.1297, 0.6002], ["O", 0.3823, 0.1936, 0.8183], ["O", 0.9492, 0.7484, 0.9447], ["Lu", 0.0278, 0.1051, 0.7487], ["Lu", 0.9461, 0.7907, 0.8242], ["O", 0.8764, 0.2167, 0.6335], ["Lu", 0.8775, 0.3528, 0.7803], ["Lu", 0.8637, 0.3843, 0.938], ["Lu", 0.3205, 0.37, 0.5653], ["Lu", 0.0468, 0.2081, 0.6311], ["O", 0.008, 0.2683, 0.5707], ["O", 0.0525, 0.6303, 0.7171], ["O", 0.921, 0.4653, 0.7303], ["Lu", 0.7487, 0.5018, 0.7142], ["O", 0.3866, 0.0465, 0.6526], ["O", 0.1077, 0.1467, 0.8833], ["O", 0.8275, 0.8128, 0.6064], ["O", 0.31, 0.7871, 0.8022], ["O", 0.6413, 0.9996, 0.655], ["Lu", 0.5053, 0.4022, 0.833], ["O", 0.3373, 0.4404, 0.8357], ["O", 0.024, 0.345, 0.6661], ["Lu", 0.4037, 0.9852, 0.9305], ["O", 0.0391, 0.9475, 0.9372], ["O", 0.5598, 0.6917, 0.742], ["Lu", 0.9178, 0.9603, 0.5723], ["O", 0.3329, 0.3954, 0.6302], ["O", 0.3053, 0.9968, 0.816], ["O", 0.1069, 0.5032, 0.8783], ["O", 0.4408, 0.8773, 0.4948], ["O", 0.018, 0.0459, 0.6074], ["O", 0.7218, 0.8762, 0.7199], ["O", 0.2307, 0.2668, 0.529], ["Lu", 0.0225, 0.9834, 0.6669], ["O", 0.6338, 0.6471, 0.9772], ["O", 0.6708, 0.8522, 0.5308], ["O", 0.7945, 0.4272, 0.8379], ["O", 0.8769, 0.2187, 0.8215], ["Lu", 0.5897, 0.5218, 0.9299], ["O", 0.1662, 0.4495, 0.578], ["O", 0.4963, 0.4331, 0.8947], ["Lu", 0.4751, 0.4268, 0.6543], ["Lu", 0.9593, 0.5858, 0.7703], ["O", 0.2372, 0.8059, 0.7265], ["O", 0.8384, 0.3971, 0.5684], ["O", 0.8817, 0.92, 0.8542], ["Lu", 0.6961, 0.7377, 0.581], ["O", 0.4742, 0.3722, 0.7699], ["O", 0.6198, 0.8014, 0.6319], ["O", 0.1347, 0.6012, 0.7922], ["O", 0.2527, 0.8062, 0.5373], ["O", 0.0831, 0.9589, 0.7268], ["O", 0.8847, 0.0516, 0.7629], ["O", 0.7522, 0.3474, 0.742], ["O", 0.8472, 0.0132, 0.6718], ["O", 0.3261, 0.098, 0.8954], ["O", 0.9635, 0.8224, 0.6753], ["Lu", 0.2079, 0.5738, 0.7348], ["Lu", 0.393, 0.1576, 0.6997], ["Lu", 0.9379, 0.4933, 0.8592], ["O", 0.5229, 0.7122, 0.5658], ["O", 0.5878, 0.2683, 0.8475], ["Lu", 0.723, 0.5965, 0.8269], ["Lu", 0.3976, 0.8774, 0.8402], ["O", 0.5286, 0.1164, 0.9318], ["O", 0.2733, 0.2425, 0.727], ["O", 0.031, 0.7894, 0.5814], ["O", 0.7284, 0.1845, 0.7001], ["Lu", 0.4807, 0.1545, 0.8677], ["O", 0.8184, 0.4283, 0.6647], ["Lu", 0.7776, 0.5227, 0.5318], ["O", 0.671, 0.1372, 0.9928], ["O", 0.4877, 0.8868, 0.7808], ["O", 0.1281, 0.1098, 0.4878], ["Lu", 0.3243, 0.3129, 0.78]]}, "definitions": "The barrier for holes is the channel's valence edge less the insulator's, and that for electrons is the insulator's conduction edge less the channel's. By our own rule, the glass's valence edge passes over one filled level for every 20 anions, which in oxides usually puts it 0.2 to 0.7 eV under the highest, and with nitrogen can put it further. Its conduction edge passes over up to as many empty levels that are spread over fewer than ten atoms.", "notes_on_the_results": {"caveats": ["The channel has next to no gap in this calculation, and any that the real one has would lower the barrier for electrons."]}, "run_times": ["r²SCAN and HSE06 on the channel's crystal in our DFT code (8 atoms): 59 s on 16 vCPUs (AMD EPYC).", "melt, quench and vibrations of the glass with PET-MAD, 6 runs (100 atoms): 776 to 1,995 s each on 4 vCPUs (AMD EPYC, Intel Xeon).", "r²SCAN relaxation of the glass in our DFT code, 6 runs (100 atoms): 135 to 831 s each on 16 vCPUs (AMD EPYC).", "levels of the glass in our DFT code, once with HSE06 and twice with dielectric-dependent PBE0, 6 runs (100 atoms): 531 to 915 s each on 16 vCPUs (AMD EPYC, Intel Xeon).", "melt and quench of the insulator on the channel with PET-MAD, 10 runs (275 atoms): 845 to 1,840 s each on 16 vCPUs (AMD EPYC, Intel Xeon).", "r²SCAN relaxation of the stack in our DFT code, 10 runs (275 atoms): 967 to 2,506 s each on 16 vCPUs (AMD EPYC, Intel Xeon)."]}